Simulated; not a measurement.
{"formula": "Pt3CrO8", "space_group": "P6_3mc", "property": "lattice thermal conductivity", "of": {"temperature_K": 600}, "method": {"name": "the phonons' Boltzmann equation with three-phonon, four-phonon and isotope scattering but none by electrons or spins, and wave-like tunnelling between branches, on forces from r²SCAN", "program": "The DFT code, phono3py 4.13 and FourPhonon 1.3, with our own scripts for the force constants", "known_error": "In our test on six metals, against the lattice's part in published calculations that have the electrons' scattering, three came within 15% and three were about 2 to 4 times too high, and four carbides and nitrides that we checked for their high values were 4 to 9 times too high."}, "notes": ["The conductivity is a mean over directions, for the perfect lattice as it is at 0 K, whether or not that survives to this temperature.", "The force constants were fitted to the forces in 58 randomly displaced supercells, without the long-range forces of Born charges, which need a gap.", "The forces are those of the ferromagnetic state that was calculated, at 0 K. Heat that the spins carry is left out, and so is their scattering of phonons. That scattering would lower the lattice's part, above all where the spins are disordered.", "In r²SCAN the crystal has no gap, or one of under 0.1 eV. Heat that electrons carry, which is most of a good metal's, is left out, and so is their scattering of phonons. In our test, InAs, InSb and black phosphorus, whose calculated gaps are under 0.1 eV, came within 13% of their measured conductivities. Cu, TiC and θ-TaN came within 15% of the lattice's part in published calculations that have that scattering, but W was 4 times as high. Al was about 2 to 3.5 times as high as published even without it. TiN, HfN, TaC and NbC, which were checked for their high values, were 4 to 9 times as high as published lattice parts.", "The strongest bonds set the cubic forces' share, which says little of a loosely held atom.", "The carriers' medians are weighted by the heat that each mode carries, and that of the free path needn't be the product of the other two. These medians follow whichever modes still carry the heat, so more scattering can raise them.", "Branches are counted from the lowest at each wavevector.", "The phonons' mesh has 245 wavevectors, and a listed mode's share of the heat is that of all its equivalent wavevectors together. The modes nearest Γ also stand for the longer waves that the mesh misses, so their shares, and those of the lowest frequencies, depend on the mesh.", "Tunnelling between branches is in the conductivity, and is left out of the shares of the heat and of the medians.", "The crystal is taken as perfectly ordered, and any mixing of its elements on one kind of site, as in a solid solution, would usually lower the conductivity, and greatly if their masses differ widely.", "The heat capacity and the diffusivity too are the vibrations' alone.", "The supercells' electrons are smeared by 0.2 eV, which weakens any anomaly that comes from the Fermi surface.", "Wavevectors q are in the reciprocal axes of the conventional cell.", "The values leave out spin–orbit coupling.", "The remaining notes are on the crystal's structure and ground state.", "Without a U, r²SCAN can turn an insulating oxide or halide with moments into a metal.", "r²SCAN can give a metal moments that are too large, or that the real one lacks, and can choose the wrong order."], "caution": "The crystal's structure or ground state is in some doubt; see the notes after the results.", "values": {"conductivity_W_per_m_K": 15, "conductivity_by_axis_W_per_m_K": {"a": 18, "b": 18, "c": 9.3}, "isotopically_pure_conductivity_W_per_m_K": 15, "conductivity_in_100_nm_grains_W_per_m_K": 8.9, "conductivity_by_axis_within_one_100_nm_grain_W_per_m_K": {"a": 11, "b": 11, "c": 5.1}, "frequency_below_which_heat_is_carried_in_100_nm_grains_cm-1": {"50%": 88, "90%": 200}, "percent_of_heat_by_the_lowest_three_branches_in_100_nm_grains": 47, "lattice_thermal_diffusivity_mm2_per_s": 4.7, "isochoric_heat_capacity_MJ_per_m3_K": 3.28, "heat_carriers": {"median_free_path_nm": 65, "median_speed_km_per_s": 2.8, "median_lifetime_ps": 20, "percent_of_heat_capacity_that_carries_half_the_heat": 1.4}, "frequency_below_which_heat_is_carried_cm-1": {"50%": 69, "90%": 181}, "percent_of_heat_by_frequency_cm-1": {"0 to 25": 4, "25 to 50": 22, "50 to 75": 27, "75 to 100": 17, "100 to 125": 8, "125 to 150": 6, "150 to 175": 5, "175 to 200": 4, "200 to 225": 3, "over 225": 3}, "percent_of_heat_by_branch": {"1": 20, "2": 21, "3": 20, "4": 4, "5": 9, "6": 3, "7 to 72": 21}, "modes_that_carry_the_most_heat": [{"branch": 3, "at": "q = (1/7, 0, 0)", "equivalent_wavevectors": 6, "frequency_cm-1": 51, "speed_km_per_s": 5.6, "lifetime_ps": 43, "percent_of_heat": 6.1}, {"branch": 3, "at": "q = (1/7, 0, 1/5)", "equivalent_wavevectors": 12, "frequency_cm-1": 60, "speed_km_per_s": 5.0, "lifetime_ps": 26, "percent_of_heat": 5.0}, {"branch": 2, "at": "q = (1/7, 0, 0)", "equivalent_wavevectors": 6, "frequency_cm-1": 28, "speed_km_per_s": 3.1, "lifetime_ps": 110, "percent_of_heat": 4.8}, {"branch": 1, "at": "q = (1/7, 0, 1/5)", "equivalent_wavevectors": 12, "frequency_cm-1": 31, "speed_km_per_s": 2.5, "lifetime_ps": 94, "percent_of_heat": 4.7}, {"branch": 2, "at": "q = (1/7, 0, 1/5)", "equivalent_wavevectors": 12, "frequency_cm-1": 35, "speed_km_per_s": 3.0, "lifetime_ps": 49, "percent_of_heat": 3.4}, {"branch": 1, "at": "q = (1/7, 0, 0)", "equivalent_wavevectors": 6, "frequency_cm-1": 25, "speed_km_per_s": 2.8, "lifetime_ps": 78, "percent_of_heat": 2.8}, {"branch": 5, "at": "q = (1/7, 1/7, 1/5)", "equivalent_wavevectors": 12, "frequency_cm-1": 91, "speed_km_per_s": 4.6, "lifetime_ps": 16, "percent_of_heat": 2.1}, {"branch": 5, "at": "q = (2/7, 0, 1/5)", "equivalent_wavevectors": 12, "frequency_cm-1": 103, "speed_km_per_s": 4.6, "lifetime_ps": 15, "percent_of_heat": 1.9}], "heat_capacity_weighted_anharmonic_linewidth_percent_of_frequency": 1.1, "cubic_forces_at_classical_thermal_displacements_percent_of_harmonic": 17, "four_phonon_percent_of_heat_carrying_phonons_scattering": 4, "tunnelling_percent_of_conductivity": 3}, "structure": {"cell": {"a": 6.091, "c": 8.601}, "sites": [["Pt", "6c", 0.1678, 0.8322, 0], ["Cr", "2b", "1/3", "2/3", 0.2881], ["O", "2a", 0, 0, 0.1124], ["O", "2b", "1/3", "2/3", 0.8863], ["O", "6c", 0.1683, 0.8317, 0.3861], ["O", "6c", 0.4754, 0.5246, 0.1339]], "relaxed_in": "r²SCAN", "starting_structure": "a calculated one from the Alexandria database"}, "ground_state": {"method": "r²SCAN", "program": "dft", "energy_above_hull_meV_per_atom": 106, "magnetic_order": "ferromagnetic", "kind_of_order_is_decided_in_this_method": false}, "notes_on_the_results": {"notes": ["The conductivity would be 4% higher without four-phonon scattering, and unchanged in the relaxation-time approximation.", "Our own correction for the longest sound waves, which phono3py's mesh samples poorly, gives 13% of the conductivity.", "The grains' walls are taken to scatter every phonon. The conductivity in grains includes 0.53 W/(m K) of tunnelling, which was calculated again with the walls' scattering added to the modes' widths. The values by axis within one grain include tunnelling.", "Tunnelling isn't calculated again for the mean values without four-phonon scattering and with one isotope of each element, but is held at 0.54 W/(m K).", "By the fitted force constants, the lowest optical mode at Γ is 78 cm⁻¹, moving the atoms mostly perpendicular to c, with 85% of its kinetic energy on Pt and 14% on O; and the lowest mode of the waves that double the cell, at A, is 51 cm⁻¹, moving the atoms mostly perpendicular to c, with 79% of its kinetic energy on Pt and 16% on O. A mode can be low because its atoms are heavy, so these shares needn't show which atom is held most loosely.", "A separate calculation of its harmonic spectrum, by frozen waves, found no imaginary mode at its own wavevectors.", "The remaining notes are on the crystal's structure and ground state.", "The magnetic order is undecided, since the lowest states are too close to rank with confidence.", "The Cr ions lie on a symmetry axis and, by a rough count from the net moment, may have their d level partly filled, and no run started from a Jahn–Teller distortion that alternates from ion to ion. So r²SCAN could have missed a gap that needs such a distortion, or an order of the orbitals or charges."]}, "run_times": {"this_property": ["Drawing of randomly displaced supercells: 3 s on 4 vCPUs (AMD EPYC).", "r²SCAN single point, 62 runs (spin-polarised): from 60 s (72 atoms, 24 k-points) to 7.2 min (120 atoms, 48 k-points) on 16 vCPUs, summing to 2.3 h.", "phono3py and FourPhonon, phonon Boltzmann transport with three-phonon scattering and randomly sampled four-phonon processes, after a fit of force constants to given forces (24 atoms, 245 three-phonon q-points): 5.2 min on 16 vCPUs (AMD EPYC).", "Together these used 38 vCPU-hours."]}}